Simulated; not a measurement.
{"formula": "Ni4PdPt5", "space_group": "Pmmm", "property": "relaxed structure and formation energy", "method": {"name": "r²SCAN", "program": "dft", "known_error": "On magnetic metals in our tests, it missed measured formation enthalpies by 0.08 eV per atom and volumes by 2% on average. Its competing phases and elements may have used any of our builds. Put on one zero, their energies agreed within 0.13 meV per atom in nine of ten, but about one magnetic run in fifty ended in another state."}, "notes": ["A learned potential took the relaxation's first steps, and DFT finished it. No distortion of lower symmetry was looked for, except any that an order of spins or orbitals brings, so the crystal may be unstable against one.", "The values with spin–orbit coupling rest on a further run, with no atom moved and the spins started along c. All the others leave it out.", "The hull is built from a list of measured and predicted phases of these elements, in the same method. Most of those were relaxed by a learned potential and then loosely by DFT, which in a few left the potential's cell as it was.", "In our tests the cohesive energies of 22 transition metals missed by 0.4 eV per atom on average, and a compound carries its elements' errors in proportion.", "The states at the Fermi level are averaged over about 0.1 eV.", "A label such as Ni1 counts that element's sites, in the structure's order.", "The formation energy is relative to ferromagnetic fcc Ni, fcc Pd (ferromagnetic in r²SCAN, unlike the real metal; the moments lower that metal by about 10 meV per Pd atom) and fcc Pt.", "Our list of phases has no other structure of this formula, so none was compared.", "r²SCAN can give a metal moments that are too large, or that the real one lacks, and can choose the wrong order."], "structure": {"cell": {"a": 2.718, "b": 3.617, "c": 13.801}, "sites": [["Ni", "2q", 0, 0, 0.2069], ["Ni", "2q", 0, 0, 0.4028], ["Pd", "1a", 0, 0, 0], ["Pt", "1h", 0.5, 0.5, 0.5], ["Pt", "2t", 0.5, 0.5, 0.1113], ["Pt", "2t", 0.5, 0.5, 0.3057]], "relaxed_in": "r²SCAN", "before_relaxation": {"source": "a calculated one from the Alexandria database", "space_group": "Pmmm", "cell": {"a": 2.724, "b": 3.687, "c": 13.856}, "sites": [["Ni", "2q", 0, 0, 0.2076], ["Ni", "2q", 0, 0, 0.4028], ["Pd", "1a", 0, 0, 0], ["Pt", "1h", 0.5, 0.5, 0.5], ["Pt", "2t", 0.5, 0.5, 0.1104], ["Pt", "2t", 0.5, 0.5, 0.3054]]}}, "values": {"formation_energy_eV_per_atom": -0.106, "energy_above_hull_meV_per_atom": 21, "cohesive_energy_eV_per_atom": 5.22, "band_gap_eV": 0.0, "states_at_fermi_level_per_eV_per_atom": 0.9, "unenhanced_sommerfeld_coefficient_mJ_per_K2_per_mol_of_atoms": 2.13, "density_g_per_cm3": 16.11, "volume_Å3_per_atom": 13.57, "magnetic_order": "ferromagnetic", "kind_of_order_is_decided_in_this_method": true, "net_moment_μB_per_formula_unit": 5.86, "formation_energy_with_spin_orbit_eV_per_atom": -0.097, "band_gap_with_spin_orbit_eV": 0.0, "states_at_fermi_level_with_spin_orbit_per_eV_per_atom": 0.94, "dimensions_of_bonding": 3, "is_polar": false, "nearest_neighbours_Å": {"Ni–Pt": 2.62, "Pd–Pd": 2.72}, "neighbours": {"Ni1": "8 Pt (4 at 2.62 and 4 at 2.64 Å), 3 Ni (1 at 2.70 and 2 at 2.72 Å) and 1 Pd at 2.86 Å [cuboctahedron]", "Ni2": "8 Pt at 2.63 Å and 4 Ni (1 at 2.68, 1 at 2.70 and 2 at 2.72 Å) [cuboctahedron]", "Pd": "2 Pd at 2.72 Å, 8 Pt at 2.73 Å and 2 Ni at 2.86 Å [cuboctahedron]", "Pt1": "8 Ni at 2.63 Å and 4 Pt (2 at 2.68 and 2 at 2.72 Å) [cuboctahedron]", "Pt2": "4 Ni at 2.62 Å, 4 Pt (1 at 2.68, 2 at 2.72 and 1 at 3.07 Å) and 4 Pd at 2.73 Å [cuboctahedron]", "Pt3": "8 Ni (4 at 2.63 and 4 at 2.64 Å) and 4 Pt (2 at 2.68 and 2 at 2.72 Å) [cuboctahedron]"}, "lowest_mixture_of_other_formulas": [{"formula": "NiPt", "space_group": "P4/mmm", "share_of_atoms": 0.6, "formation_energy_eV_per_atom": -0.132, "structure_is_from": "the Materials Project"}, {"formula": "NiPdPt2", "space_group": "P4/mmm", "share_of_atoms": 0.4, "formation_energy_eV_per_atom": -0.12, "structure_is_from": "Alexandria"}], "energy_above_that_mixture_meV_per_atom": 21}, "run_times": {"relaxation_and_ground_state": ["The learned potential PET-OMat, first guess at the structure, which DFT may not use (10 atoms): 11 s on 4 vCPUs (AMD EPYC).", "r²SCAN single point, 19 runs (10 atoms): from 14 s (320 k-points, light settings) to 58 s (320 k-points, spin-polarised, light settings) on 4 vCPUs (AMD EPYC), summing to 10 min.", "r²SCAN single point, 30 runs (spin-polarised): from 16 s (10 atoms, 432 k-points, light settings) to 61 s (20 atoms, 330 k-points) on 16 vCPUs, summing to 17 min.", "r²SCAN relaxation, 4 runs (spin-polarised): from 21 s (10 atoms, 280 k-points, 5 steps) to 98 s (20 atoms, 330 k-points, 5 steps) on 16 vCPUs (AMD EPYC), summing to 3.0 min.", "r²SCAN single point with band energies (10 atoms, 660 k-points, bands at 304 k-points, spin-polarised): 36 s on 16 vCPUs (AMD EPYC).", "r²SCAN single point with density of states (10 atoms, 168 k-points, 1,344-point k-mesh for the density of states, spin-polarised): 30 s on 16 vCPUs (AMD EPYC).", "r²SCAN+SOC single point with density of states (10 atoms, 168 k-points, 1,344-point k-mesh for the density of states): 49 s on 16 vCPUs (AMD EPYC).", "Together these used 6.4 vCPU-hours."]}}